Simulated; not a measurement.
{"formula": "WSe2", "space_group": "P6_3/mmc", "property": "a dopant's or impurity's charge states, levels and formation energy", "of": {"defect": "P on Se's site"}, "series": ["Guests on Se's site in WSe2 (P6_3/mmc)", "P on Se's site in different crystals"], "results": {"r²SCAN+rVV10": {"method": {"name": "r²SCAN+rVV10 supercell at one k-point, searched from several starting structures in PBEsol, corrected for its size, and set against HSE06's band edges, with the energies of the states that are stable or nearly so from a larger supercell of 114 atoms at four k-points", "program": "VASP 6.6.1 for the supercells and the alignment of the band edges, and our DFT code for the host's permittivities, gap in HSE06 and competing phases, with our own scripts for the search, the relaxations and the size correction", "known_error": "As it's run here, 23 levels of single acceptors were 0.20 eV from measured ones on average, or 48% of their mean depth, and mostly too deep. It gave no value for 1 more, which may be the harder ones. The tests of the method as it's run here weren't blind: the calculation, and our rules for which values count, were refined after results on those cases had been seen, though nothing was fitted to them. With earlier builds and no larger supercell, a blind test missed our pass mark on 15 acceptors, whose depths were 0.20 eV from measured ones on average (75% of the mean depth), and mostly too large. Formation energies were checked only for 8 interstitial 3d metals in Si, and were 0.43 eV (16%) from measured ones on average, and mostly too low.", "formation_energies": "They are VASP's, all shifted by under 0.01 eV, which is our DFT code's difference from it on single points at a charge of −1, each with its own elements. That is because VASP's PAW files here are lighter."}, "values": {"host_band_gap_in_HSE06_eV": 1.5, "stable_charges": [0, -1], "transition_levels": [{"charges": "0/-1", "rests_on": "a hydrogen-like model with r²SCAN's band mass", "above_valence_band_eV": 0.09, "below_conduction_band_eV": 1.41, "kind": "shallow acceptor"}], "formation_energy_with_fermi_level_at_valence_band_top_eV": {"0": 1.19, "-1": 1.29}, "formation_energy_with_fermi_level_in_mid_gap_eV": 0.53, "growth_for_these_energies": {"favours_the_defect": "most", "chemical_potentials_from_elements_at_0_K_eV": {"P": -0.39, "Se": -0.68}, "in_equilibrium_with": ["solid WP₂ from the Materials Project"]}}, "bader_charges": {"method": "Bader's partition of r²SCAN+rVV10's density in our DFT code, on VASP's structures and spins, in units of e. They are usually much smaller than formal charges.", "by_the_cell's_charge": {"−1": {"guest": -0.66, "atom_that_it_replaces": -0.59, "nearest_neighbours": [{"element": "W", "count": 3, "mean_charge": 1.14, "in_the_perfect_crystal": 1.18}]}}}, "second_code": {"method": "Our DFT code repeated the stable states in r²SCAN+rVV10 as single points on VASP's structures and spins, with its own PAW files and its own energies of the elements. It then searched each for a lower electronic state, with the spin free and the atoms held. The structures, the band edges, any change in a larger supercell and any hydrogen-like estimate are taken from the first calculation, so those aren't checked.", "formation_energy_from_the_elements_in_mid_gap": {"VASP_eV": 0.82, "dft_eV": 0.82, "difference_as_percent": 0.4}, "search_by_charge": {"−1": "It found no state more than 0.05 eV lower."}}}, "HSE06": {"method": {"name": "HSE06 supercell at one k-point, with the atoms relaxed from where r²SCAN+rVV10 left them after a search in PBEsol, and corrected for its size, with r²SCAN+rVV10's changes of energy in a larger supercell of 114 atoms at four k-points", "program": "Our DFT code, after the semilocal runs in VASP 6.6.1, with our own scripts for the search, the relaxations and the size correction", "known_error": "As it's run here, 22 levels of single acceptors were 0.12 eV from measured ones on average, or 29% of their mean depth. It gave no value for 2 more, which may be the harder ones. The tests of the method as it's run here weren't blind: the calculation, and our rules for which values count, were refined after results on those cases had been seen, though nothing was fitted to them."}, "values": {"host_band_gap_eV": 1.51, "stable_charges": [0, -1], "transition_levels": [{"charges": "0/-1", "above_valence_band_eV": 0.17, "below_conduction_band_eV": 1.35, "doubt": "Its hole may be widely spread, which in so small a cell makes it too deep"}]}}, "DD-RSH-CAM": {"method": {"name": "DD-RSH-CAM supercell at one k-point, with the atoms relaxed from where r²SCAN+rVV10 left them after a search in PBEsol, and corrected for its size, with r²SCAN+rVV10's changes of energy in a larger supercell of 114 atoms at four k-points", "program": "Our DFT code, after the semilocal runs in VASP 6.6.1, with our own scripts for the search, the relaxations and the size correction", "known_error": "As it's run here, 20 levels of single acceptors were 0.53 eV from measured ones on average, or 122% of their mean depth, and mostly too deep. We count that as a miss. It gave no value for 4 more, which may be the harder ones. The tests of the method as it's run here weren't blind: the calculation, and our rules for which values count, were refined after results on those cases had been seen, though nothing was fitted to them."}, "values": {"host_band_gap_eV": 1.51, "stable_charges": [0, -1], "transition_levels": [{"charges": "0/-1", "above_valence_band_eV": 0.21, "below_conduction_band_eV": 1.3, "doubt": "Its hole may be widely spread, which in so small a cell makes it too deep"}]}}}, "agreement": "The functionals r²SCAN+rVV10, HSE06 and DD-RSH-CAM agree that this defect can turn negative (an acceptor level), and that it is stable at a charge of 0 and −1. A level counts here however deep it is, and needn't dope the crystal. The one level that can be compared is (0/−1): r²SCAN+rVV10, HSE06 and DD-RSH-CAM put it 6%, 11% and 14% of the way up their gaps, and differ by 8% of the gap. In r²SCAN+rVV10 it is taken as shallow, with a hydrogen-like model's depth. These results aren't independent: the hybrids start from r²SCAN+rVV10's structures and spins, or from each other's, and try no other charge, and r²SCAN+rVV10 takes HSE06's band edges.", "formation_energy_from_the_elements_in_mid_gap": {"about": "The guest comes from its element at 0 K, and any atom that it replaces returns to its own, so no compound limits their chemical potentials. The Fermi level is in the middle of HSE06's gap, and each method has its own lowest charge there. The elements have r²SCAN's structures and magnetic orders in each method, but for weak moments and moves worth under 0.05 eV, and any change that r²SCAN found in a larger supercell is added in each. Unless it's noted otherwise, the r²SCAN and rev-vdW-DF2 values are VASP's, shifted by our DFT code's difference from it on single points in r²SCAN. The HSE06 value comes from the same code and supercells as its levels, with no dispersion forces. The rev-vdW-DF2 value comes from single points in VASP on r²SCAN's structures and spins, at each charge within 0.5 eV of the lowest in r²SCAN. HSE06's and rev-vdW-DF2's formation energies haven't been checked against measurements.", "r²SCAN+rVV10": {"program": "VASP, shifted towards our DFT code", "charge": -1, "energy_eV": 0.82}, "HSE06": {"program": "our DFT code", "charge": -1, "energy_eV": 0.76, "by_charge_with_fermi_level_at_valence_band_top_eV": {"0": 1.35, "−1": 1.51}}, "rev-vdW-DF2": {"program": "VASP, shifted towards our DFT code", "charge": -1, "energy_eV": 0.77}, "agreement": {"on_the_sign": "they agree", "spread_eV": 0.06, "spread_as_percent_of_the_mean_size": 8}}, "explaining_quantities": {"about": "These are for the first supercell, and the charges that came out stable, except those whose energy is only an estimate. Each functional relaxes from the last one's structure, and stops once it's predicted to gain under 8 meV more (16 in r²SCAN, after its first step), so distances may be a few hundredths of an Å off its own minimum, or still the last one's. One k-point can split bonds that should be equal, by as much as 6% for a soft centre in a narrow gap, and so a splitting of that size doesn't show a real distortion. A guest's move off its site may be false too. Orbitals are Kohn–Sham ones at the supercell's one k-point, which misses the band edges, and count from that functional's own valence-band top with no correction for the cell's charge, so they aren't transition levels. The nearest atoms needn't all be bonded.", "host_band_edges_on_r²SCAN+rVV10's_structure_with_the_mean_potentials_aligned": {"r²SCAN+rVV10": {"valence_band_top_eV": 0.0, "conduction_band_bottom_eV": 1.12}, "HSE06": {"valence_band_top_eV": -0.2, "conduction_band_bottom_eV": 1.3}}, "host_static_permittivity_in_r²SCAN_principal_values": [6.3, 14.6, 14.6], "r²SCAN+rVV10": {"moments_and_shares": "within VASP's atomic spheres", "nearest_atoms_of_the_replaced_atom_Å": {"W": [2.52, 2.53, 2.53]}, "by_charge": {"-1": {"no_atom_moved_in_this_functional": true, "nearest_atoms_Å": {"W": [2.43, 2.45, 2.45]}, "guest_off_its_site_Å": 0.07, "largest_move_of_a_host_atom_Å": 0.04, "the_cell's_moment_μB": 0, "highest_filled_orbital": {"eV": 0.1, "percent_on_the_guest": 7}, "lowest_empty_orbital": {"eV": 1.54, "percent_on_the_guest": 0}}}}, "HSE06": {"moments_and_shares": "Hirshfeld's and Voronoi's, in our DFT code", "nearest_atoms_of_the_replaced_atom_Å": {"W": [2.52, 2.52, 2.52]}, "by_charge": {"0": {"no_atom_moved_in_this_functional": true, "nearest_atoms_Å": {"W": [2.39, 2.41, 2.41]}, "guest_off_its_site_Å": 0.09, "largest_move_of_a_host_atom_Å": 0.07, "the_cell's_moment_μB": 1, "moment_on_the_guest_μB": 0.17, "highest_filled_orbital": {"eV": -0.19, "percent_on_the_guest": 7}, "lowest_empty_orbital": {"eV": 0.31, "percent_on_the_guest": 16}}, "-1": {"no_atom_moved_in_this_functional": true, "nearest_atoms_Å": {"W": [2.43, 2.44, 2.44]}, "guest_off_its_site_Å": 0.07, "largest_move_of_a_host_atom_Å": 0.04, "the_cell's_moment_μB": 0, "highest_filled_orbital": {"eV": 0.07, "percent_on_the_guest": 12}, "lowest_empty_orbital": {"eV": 1.96, "percent_on_the_guest": 0}}}}, "DD-RSH-CAM": {"moments_and_shares": "Hirshfeld's and Voronoi's, in our DFT code", "nearest_atoms_of_the_replaced_atom_Å": {"W": [2.52, 2.52, 2.52]}, "by_charge": {"0": {"nearest_atoms_Å": {"W": [2.39, 2.41, 2.41]}, "guest_off_its_site_Å": 0.1, "largest_move_of_a_host_atom_Å": 0.06, "the_cell's_moment_μB": 1, "moment_on_the_guest_μB": 0.17, "highest_filled_orbital": {"eV": -0.17, "percent_on_the_guest": 8}, "lowest_empty_orbital": {"eV": 0.38, "percent_on_the_guest": 16}}, "-1": {"no_atom_moved_in_this_functional": true, "nearest_atoms_Å": {"W": [2.43, 2.44, 2.44]}, "guest_off_its_site_Å": 0.07, "largest_move_of_a_host_atom_Å": 0.04, "the_cell's_moment_μB": 0, "highest_filled_orbital": {"eV": 0.09, "percent_on_the_guest": 12}, "lowest_empty_orbital": {"eV": 1.96, "percent_on_the_guest": 0}}}}}, "structure": {"host": {"relaxed_in": "r²SCAN+rVV10", "relaxed_by": "our DFT code", "cell": {"a": 3.3, "c": 13.151}, "sites": [["W", "2c", "1/3", "2/3", 0.25], ["Se", "4f", "1/3", "2/3", 0.6234]], "starting_structure": "a measured one from the Crystallography Open Database"}, "defect_in_r²SCAN+rVV10": {"supercell_vectors_Å": [[9.9, 0.0, 0.0], [4.95, 8.574, 0.0], [0.0, 0.0, 13.151]], "the_16_nearest_atoms_from_the_guest_by_charge_Å": {"-1": [["W", -1.61, -0.93, 1.57], ["W", 1.62, -0.93, 1.58], ["W", 0.01, 1.87, 1.58], ["Se", 0.0, 0.0, 3.27], ["Se", 1.64, -2.84, -0.08], ["Se", -1.64, -2.84, -0.09], ["Se", -1.64, 2.84, -0.08], ["Se", -3.28, 0.0, -0.09], ["Se", 3.28, 0.0, -0.09], ["Se", 1.64, 2.84, -0.08], ["Se", -1.64, -0.95, -3.32], ["Se", 0.01, 1.91, -3.32], ["Se", 1.65, -0.95, -3.32], ["W", 0.01, -3.81, 1.57], ["W", -3.3, 1.91, 1.57], ["W", 3.31, 1.91, 1.57]]}}}, "notes": {"on all the methods": ["Charges from +1 to −1 were calculated, in a supercell of 54 atoms whose images lie 9.9 Å apart. There, at one mean-value k-point, away from Γ, VASP relaxed 22 defect structures with PBEsol, and then, with r²SCAN+rVV10, the best at each charge that the defect held. A relaxation stops, often at its first step in the second functional, once it is predicted to gain under 4 meV more in the first or 8 meV in the second (16 after its first step), and that gain is counted. One that runs out of steps may have up to 50 meV left. The size correction (after Kumagai and Oba) uses a static permittivity of 6.4 to 14.6 by axis. That correction takes the crystal as uniform, and served for the search's comparisons of sites, structures and spins in PBEsol and r²SCAN+rVV10, and for relaxation energies. For the formation energies and levels it was then replaced, in each functional and supercell, by a like correction for a Gaussian charge in a stack of dielectric slabs, one for each layer, with 0.7 Å of vacuum between them and the same overall permittivities. That includes a dipole across the nearest gap between layers, whose size was matched to the far atoms' potentials. None of the tests against measurements used the slabs. Of the structures in PBEsol, 12 began from random distortions, at charges of +1, 0 and −1. Where PBEsol left other forms near the best there, the lowest few were relaxed in r²SCAN+rVV10 too. That stage found no clearly lower state that is counted.", "Each layer's mean position in its plane was held, since in a supercell one defect can make whole layers slide, as it couldn't in a large crystal.", "Only the nearest neighbours are listed, so longer bonds may be left out.", "Every value leaves out spin–orbit coupling, which in r²SCAN+rVV10 narrows the host's gap by 0.08 eV (7%).", "The host was relaxed with its symmetry kept. On a coarser k-mesh that both codes took, VASP's gap with the supercell's PAW files differs from our DFT code's in HSE06 by +0.019 eV (+1.3%), and in DD-RSH-CAM by +0.040 eV (+2.7%).", "DD-RSH-CAM's share of exact exchange comes from the electronic permittivity in r²SCAN, and wasn't made self-consistent. Fitted to the screening in the random-phase approximation on r²SCAN's bands, its inverse range is 1.36 Å⁻¹.", "The search can still miss a lower structure. In 91 settled defects of a random sample, twelve further random starting structures at each charge that they held lowered the least energy at some Fermi level by over 0.1 eV in 11, in r²SCAN's first supercell. The median of those falls was 0.4 eV (17% of the gap), and the largest 1.9 eV. Counting unstable charges too, 27 of 424 states fell by over 0.1 eV. This record's values include no such further random structures.", "To scale any error here, 0.1 eV is 6.7% of this crystal's gap in HSE06. The tests and other runs of ours that the methods' notes cite mostly used earlier builds of the programs."], "on r²SCAN+rVV10": ["Aligned by the mean electrostatic potential, HSE06's valence-band top lies 0.20 eV below r²SCAN+rVV10's, and its conduction-band bottom 0.18 eV above r²SCAN+rVV10's, whose gap is 1.12 eV with the supercell's settings. Unless it is said below, a deep level stays put while those edges move, so its depth changes by that edge's shift.", "With r²SCAN+rVV10, VASP also relaxed the states that are stable or nearly so in a larger supercell, of 114 atoms whose images lie 14.4 Å apart, and corrected them likewise. That changed their energies by +0.01 eV at +1, +0.03 eV at 0 and +0.01 eV at −1. In that cell they and the perfect crystal were last relaxed with four k-points in place of one, which by itself changed their energies by up to 0.01 eV, except that a state with a trapped or a widely spread carrier kept one, and takes that change from a state without it. The results include those changes, while the structures are the first cell's. Any other charge takes the change of the nearest one that was repeated. Counting from the valence-band top, the first cell alone gave (0/−1) shallow, about 0.093 eV from the valence-band top by a hydrogen-like model.", "The level (0/−1) is shallow: no deeper state of its hole was found by a search that began in PBEsol, and a hydrogen-like model with a calculated band mass of 0.84 free-electron masses binds it by roughly 0.093 eV.", "At a charge of −1, it has 3 W at 2.44 Å, where Se had 3 W at 2.53 Å.", "With the Fermi level at the valence-band top, the formation energy is 1.42 eV at a charge of +1. By these runs that charge is never stable, and in a larger cell the defect may not keep it.", "With the Fermi level less than 0.22 eV below the conduction-band bottom its energy is below zero, so it would form until it had pushed the Fermi level back.", "The chemical potentials rest on energies at 0 K in r²SCAN+rVV10, by our DFT code, of the elements, the host and any competing phases, each relaxed within its symmetry and searched for lower magnetic states in small cells. Those phases were picked from lists of known and predicted crystals by earlier calculations and learned potentials' estimates, so one may have been missed. Unmeasured cells that seem to be only the host with a little of the guest weren't counted.", "The formation energy depends only on the difference between the two chemical potentials, and other pairs may give the same."], "on HSE06": ["Our DFT code then relaxed the perfect cell and three of the defect's structures in HSE06, on the same lattice but without dispersion forces. The perfect cell's atoms moved by up to 0.01 Å, which gained 0.03 eV, and the defect's structures were given the same moves beforehand. The valence-band top and the gap of 1.51 eV are HSE06's by our DFT code for the crystal's own cell, whose atoms were relaxed likewise, but on a k-mesh and with its symmetry kept. That widened the gap by 0.01 eV.", "A carrier is widely spread in the hybrid. In so small a cell such a hole's exchange with itself and the size correction tend to make its level too deep, and it may really be shallow.", "At each structure's end our DFT code searched for a lower electronic state, with the net spin free. The atoms were held in that search, so it can miss a state that is lower only once they have moved. For the states that count it found none more than 0.03 eV lower.", "With r²SCAN+rVV10, VASP also relaxed the states that are stable or nearly so in a larger supercell, of 114 atoms whose images lie 14.4 Å apart, and corrected them likewise. That changed their energies by +0.01 eV at +1, +0.03 eV at 0 and +0.01 eV at −1. In that cell they and the perfect crystal were last relaxed with four k-points in place of one, which by itself changed their energies by up to 0.01 eV, except that a state with a trapped or a widely spread carrier kept one, and takes that change from a state without it. HSE06 wasn't run in that cell, and its energies at those charges are given the same changes. Any other charge takes the change of the nearest one that was repeated.", "As the Fermi level rises through the gap, the defect's charge goes from 0 to −1. (0/−1) lies 0.17 eV above the valence-band top and 1.35 eV below the conduction-band bottom. No positive state was found to be stable in the gap (though the crossing (+1/0) lies only 0.14 eV inside the valence band).", "Counting from the valence-band top, the study from r²SCAN+rVV10's energies, in HSE06's gap of 1.50 eV on r²SCAN's structure, has (0/−1) shallow, about 0.093 eV from the valence-band top by a hydrogen-like model.", "At a charge of −1, it has 3 W at 2.44 Å, where Se had 3 W at 2.52 Å. At a charge of 0, with one unpaired electron and 57% of the atoms' spin on one P and five W, it has 3 W at 2.40 Å, where Se had 3 W at 2.52 Å.", "The defect's own relaxation in HSE06 gained 0.00 eV at +1, 0.00 eV at 0 and 0.00 eV at −1. At a charge of 0 a carrier has a wide orbital, which in so small a cell gains up to 0.12 eV too much by exchange with itself, so it may be bound that much less.", "The following capture's numbers are only for information, and aren't settled, since a carrier has a wide orbital, which so small a cell confines. At a charge of 0 the defect can capture an electron from the conduction-band bottom, which frees 1.35 eV. The atoms then move, by 1.8 amu^½ Å in mass-weighted distance, and give 0.04 eV to phonons, so the emission peaks at 1.30 eV. They relax too little within the cell for the phonons' energy to be told from noise, but by a classical estimate the band is 0.11 eV wide at half its height at 300 K. As it came, that energy is 41 meV, for a Huang–Rhys factor of 1.0, which is only for information. The two states' parabolas cross 10.1 eV up, which is the classical barrier to capture without light. Any error in HSE06's gap passes into these energies."], "on DD-RSH-CAM": ["Our DFT code then relaxed the perfect cell and three of the defect's structures in DD-RSH-CAM, on the same lattice but without dispersion forces. The perfect cell's atoms moved by up to 0.01 Å, which gained 0.02 eV, and the defect's structures were given the same moves beforehand. The valence-band top and the gap of 1.51 eV are DD-RSH-CAM's by our DFT code for the crystal's own cell, whose atoms were relaxed likewise, but on a k-mesh and with its symmetry kept. That widened the gap by 0.01 eV. DD-RSH-CAM's share of exact exchange falls from 100% at short range to 8% at long range, which is the inverse of the crystal's electronic permittivity, and is half way between at 0.4 Å. Where a band edge is made of d levels whose shell isn't full, DD-RSH-CAM's gap can be far too wide: by 1 to 3 eV in the monoxides from MnO to NiO (Liu et al., 2020, J. Phys.: Condens. Matter 32, 015502). In our tests it is 0.7 eV too wide in TiO₂, whose shell is empty, and in LiCoO₂, whose cobalt has no moment, it is 6.5 eV where HSE06 gives 4.2.", "A carrier is widely spread in the hybrid. In so small a cell such a hole's exchange with itself and the size correction tend to make its level too deep, and it may really be shallow.", "At each structure's end our DFT code searched for a lower electronic state, with the net spin free. The atoms were held in that search, so it can miss a state that is lower only once they have moved. For the states that count it found none more than 0.03 eV lower.", "With r²SCAN+rVV10, VASP also relaxed the states that are stable or nearly so in a larger supercell, of 114 atoms whose images lie 14.4 Å apart, and corrected them likewise. That changed their energies by +0.01 eV at +1, +0.03 eV at 0 and +0.01 eV at −1. In that cell they and the perfect crystal were last relaxed with four k-points in place of one, which by itself changed their energies by up to 0.01 eV, except that a state with a trapped or a widely spread carrier kept one, and takes that change from a state without it. DD-RSH-CAM wasn't run in that cell, and its energies at those charges are given the same changes. Any other charge takes the change of the nearest one that was repeated.", "As the Fermi level rises through the gap, the defect's charge goes from 0 to −1. (0/−1) lies 0.21 eV above the valence-band top and 1.30 eV below the conduction-band bottom. No positive state was found to be stable in the gap (though the crossing (+1/0) lies only 0.07 eV inside the valence band).", "Counting from the valence-band top, the study from r²SCAN+rVV10's energies, in HSE06's gap of 1.5 eV, has (0/−1) shallow, about 0.093 eV from the valence-band top by a hydrogen-like model.", "At a charge of −1, it has 3 W at 2.44 Å, where Se had 3 W at 2.52 Å. At a charge of 0, with one unpaired electron and 57% of the atoms' spin on one P and five W, it has 3 W at 2.40 Å, where Se had 3 W at 2.52 Å.", "The defect's own relaxation in DD-RSH-CAM gained 0.00 eV at +1, 0.00 eV at 0 and 0.00 eV at −1. At a charge of 0 a carrier has a wide orbital, which in so small a cell gains up to 0.15 eV too much by exchange with itself, so it may be bound that much less.", "The following capture's numbers are only for information, and aren't settled, since a carrier has a wide orbital, which so small a cell confines. At a charge of 0 the defect can capture an electron from the conduction-band bottom, which frees 1.30 eV. The atoms then move, by 1.7 amu^½ Å in mass-weighted distance, and give 0.04 eV to phonons, so the emission peaks at 1.26 eV. They relax too little within the cell for the phonons' energy to be told from noise, but by a classical estimate the band is 0.11 eV wide at half its height at 300 K. As it came, that energy is 40 meV, for a Huang–Rhys factor of 1.1, which is only for information. The two states' parabolas cross 9.0 eV up, which is the classical barrier to capture without light. Any error in DD-RSH-CAM's gap passes into these energies."]}, "run_times": ["HSE06 single point, with a search for lower states, in our DFT code (54 atoms): 301 s on 8 vCPUs (AMD EPYC).", "HSE06 relaxation, with a search for lower states, in our DFT code, 4 runs (54 atoms): 198 to 924 s each on 8 vCPUs (AMD EPYC).", "HSE06 band edges of the host in our DFT code (6 atoms): 7 s on 16 vCPUs (AMD EPYC).", "HSE06 relaxation of the host's own cell in our DFT code (6 atoms): 26 s on 8 vCPUs (Intel Xeon).", "HSE06 band edges of the host in our DFT code (6 atoms): 41 s on 8 vCPUs (Intel Xeon).", "DD-RSH-CAM single point, with a search for lower states, in our DFT code (54 atoms): 548 s on 8 vCPUs (AMD EPYC).", "DD-RSH-CAM relaxation, with a search for lower states, in our DFT code, 4 runs (54 atoms): 205 to 2,147 s each on 8 vCPUs (AMD EPYC).", "DD-RSH-CAM band edges of the host in our DFT code (6 atoms): 7 s on 16 vCPUs (AMD EPYC).", "DD-RSH-CAM relaxation of the host's own cell in our DFT code (6 atoms): 17 s on 8 vCPUs (Intel Xeon).", "DD-RSH-CAM band edges of the host in our DFT code (6 atoms): 17 s on 8 vCPUs (AMD EPYC).", "HSE06 single point, with a search for lower states, in our DFT code (54 atoms): 9 s on one H200.", "DD-RSH-CAM single point, with a search for lower states, in our DFT code (54 atoms): 14 s on one H200.", "HSE06 single point of a reference in our DFT code, 2 runs (3 to 4 atoms): 23 to 25 s each on 8 vCPUs (Intel Xeon).", "r²SCAN+rVV10 single point, with a search for lower states, in our DFT code, 2 runs (54 atoms): 91 to 150 s each on 8 vCPUs (AMD EPYC).", "r²SCAN+rVV10 single point of a reference in our DFT code, 2 runs (3 to 4 atoms): 3 to 10 s each on 8 vCPUs (AMD EPYC, Intel Xeon)."]}